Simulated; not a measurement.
{"material": "amorphous SiO₂/largely crystalline HfO₂ with an oxide layer of 75% Li and 25% Ba", "family": "dipole layers between amorphous silica and largely crystalline hafnia", "design": {"dopant": "Li", "codopant": "Ba", "share": 25}, "added_cations_1e14_per_cm2": {"Ba": 1.81, "Li": 5.44}, "method": "Learned potentials made this structure. NEP89 quenched the two films, and PET-MAD relaxed them, and then, with every mass set to 25 u, melted the middle of the stack at 5000 K, held it at 3200 K for 4.5 ps, cooled it to 1400 K in 9 ps and then to 100 K, and relaxed it. r²SCAN at 500 eV (PAW, Γ point, dipole correction) then relaxed it for up to 12 steps, towards 0.12 eV/Å. Atoms tagged 0 stayed where the potentials put them, and those tagged 2 moved as one body. The undoped stacks' and crystalline oxides' values were calculated beforehand in the DFT code, with the same PAW files. A threshold shift is the vacuum step of a blank, which is the same stack with a layer of HfO₂, less this stack's.", "check_against_measurements": "This method missed its check: for six elements, differences between mean shifts were 0.32 V off, where 0.25 was allowed and predicting no change gives 0.44. That supports a large change's direction, and not its size. The other quantities are unchecked. No measured shift was compared for Ba. No measured shift was compared for Li.", "limits": "There is no silicon channel, gate metal or fixed charge, and the layer was put at the interface by hand. The potentials have no explicit long-range electrostatics. PET-MAD's energies favour large dipoles more than r²SCAN's do, so it probably exaggerates differences between layers. The slab's free faces can set its gap. The melt's height is fixed by an assumed volume for each oxide, which the added thickness mostly repeats.", "note": "This is one small glass. Its step scatters from glass to glass by 0.6 to 1.2 V, depending on the layer, so only the mean of many is a prediction. A state's shares are as the DFT code divides it among the atoms, and another division would give other shares.", "zero_of_the_shifts": "The blank only adds HfO₂ to HfO₂, which should shift nothing, yet its vacuum step lies 0.26 ± 0.05 V from that of the stack with no layer, for an unknown cause. So the zero of these shifts is unsure by about that much, and those from the blank were mostly more negative than the measured ones.", "threshold_shift_of_all_cells_V": {"mean": -1.077, "standard_error": 0.077, "cells": 126, "mean_from_the_stack_with_no_layer": -0.805}, "r2SCAN": {"vacuum_step_hafnia_less_silica_eV": -0.325, "slab_gap_eV": 4.411, "highest_filled_state_shares": {"O": 0.93, "Si": 0.0, "Hf": 0.05, "Ba": 0.01, "Li": 0.02}, "lowest_empty_state_shares": {"O": 0.6, "Si": 0.15, "Hf": 0.19, "Ba": 0.02, "Li": 0.04}, "threshold_shift_V": -1.319, "largest_force_left_eV_per_angstrom": 0.071, "dopants": {"Ba": {"effective_coordination_number": 5.84, "oxygen_bond_angstrom": 2.723, "share_of_its_oxygens_on_Si": 0.5, "share_of_its_oxygens_on_Hf": 0.58}, "Li": {"effective_coordination_number": 2.9, "oxygen_bond_angstrom": 1.948, "share_of_its_oxygens_on_Si": 0.59, "share_of_its_oxygens_on_Hf": 0.53}}, "Si_O_Si_bridges": 44, "oxygens_on_one_Si": 8, "O_O_bonds": 0}, "structure_from_the_learned_potentials": {"cell_angstrom": [10.5, 10.5, 28.0], "elements": "O O O O O O Si Si Si O O O Si O Si Si Si Si O O O O O Si O O O Si O O Si O O O Si O O O Si O O Si O O O O O Si Si O Si O O O O O Si O O Si O Si O Si Si Si O O Si O O O O Hf Hf O Hf Hf O O Hf O O O Hf O O O O O O O Hf O Hf O O O O O Hf Hf O O O Hf Hf Hf O Hf O Hf O O O Hf O Hf O O O O O Hf O O O O O Hf O O Hf O Hf O O O Hf O O Hf Hf O Ba Li Li Li O O Li O O O Ba Li Li", "tags": "1100110000001101000110000111010110110110110000010000101110000101010101111222211212222121212221212122212221121111211212122121111222121111111122121111111111111", "positions_angstrom": [[0.04, 3.831, 10.424], [1.938, 7.451, 13.509], [2.245, 6.961, 6.111], [9.739, 0.756, 5.324], [9.785, 1.394, 9.982], [7.745, 10.15, 9.698], [4.377, 3.445, 6.892], [8.325, 4.834, 6.672], [2.793, 5.748, 7.039], [3.972, 4.904, 6.26], [1.731, 2.239, 8.962], [9.006, 8.667, 5.652], [4.525, 8.985, 11.651], [3.212, 9.607, 12.483], [6.05, 4.673, 8.9], [9.251, 10.412, 10.39], [5.438, 9.182, 6.728], [8.047, 7.608, 6.449], [8.058, 1.578, 7.095], [1.294, 1.894, 11.684], [3.909, 7.928, 10.546], [2.16, 9.079, 7.861], [0.265, 2.458, 6.901], [9.608, 6.411, 8.683], [4.755, 3.789, 8.452], [6.813, 3.919, 10.119], [2.337, 9.487, 15.083], [9.49, 9.776, 13.513], [3.973, 8.956, 6.053], [5.667, 4.989, 12.205], [6.451, 1.424, 6.972], [6.908, 2.718, 12.693], [3.511, 5.296, 10.571], [10.213, 9.863, 7.531], [9.916, 5.015, 11.336], [8.497, 4.674, 12.053], [1.187, 9.284, 5.454], [5.653, 6.163, 9.401], [4.083, 4.543, 11.884], [9.506, 5.06, 7.785], [9.544, 6.193, 10.279], [1.771, 5.845, 13.514], [5.422, 9.258, 8.371], [1.712, 4.614, 7.511], [3.032, 2.526, 6.778], [6.487, 8.022, 6.322], [5.645, 2.652, 6.26], [4.111, 6.56, 9.745], [9.346, 2.083, 6.234], [3.34, 6.514, 8.351], [2.411, 8.58, 6.325], [6.914, 4.845, 7.519], [5.557, 8.26, 12.609], [8.411, 7.38, 8.058], [0.015, 9.426, 9.928], [8.929, 10.227, 11.985], [0.615, 2.295, 10.324], [0.404, 7.352, 8.454], [8.251, 6.157, 5.735], [1.647, 2.975, 7.533], [6.047, 0.08, 6.169], [2.053, 9.089, 13.548], [5.942, 1.275, 8.505], [7.0, 3.981, 11.78], [10.173, 9.781, 5.91], [6.138, 10.347, 9.385], [8.738, 3.546, 5.751], [5.236, 10.218, 10.748], [0.667, 8.96, 8.475], [3.962, 2.971, 11.785], [0.596, 9.674, 13.179], [3.215, 5.19, 13.105], [2.023, 9.071, 19.002], [2.115, 4.39, 21.144], [9.112, 4.384, 21.15], [0.364, 0.248, 20.852], [0.369, 6.973, 22.245], [7.39, 8.066, 18.5], [5.554, 7.031, 18.314], [7.366, 5.499, 20.865], [9.19, 0.232, 16.843], [7.366, 0.25, 20.859], [5.618, 5.829, 22.676], [0.348, 2.97, 20.661], [3.865, 1.72, 22.245], [9.052, 6.875, 18.987], [2.114, 0.58, 22.662], [2.952, 6.985, 17.291], [5.612, 3.018, 22.629], [4.016, 9.727, 17.079], [2.124, 8.273, 22.608], [3.882, 8.222, 20.656], [0.36, 1.721, 22.244], [1.536, 5.286, 15.006], [3.873, 6.975, 22.244], [3.941, 4.328, 16.987], [9.119, 8.27, 22.622], [7.367, 9.396, 16.912], [2.119, 5.833, 22.668], [2.107, 3.02, 22.611], [5.619, 9.635, 21.14], [0.167, 8.204, 18.561], [9.115, 0.575, 22.67], [3.868, 0.25, 20.85], [5.623, 8.271, 22.62], [7.466, 2.758, 18.509], [5.782, 0.267, 17.431], [5.618, 4.384, 21.153], [5.716, 9.43, 19.026], [4.027, 2.887, 18.47], [2.114, 4.192, 18.909], [5.867, 5.459, 17.062], [5.61, 0.575, 22.668], [7.513, 4.178, 17.035], [0.244, 4.007, 16.995], [7.363, 1.721, 22.252], [4.418, 1.678, 16.696], [9.114, 9.634, 21.143], [2.356, 1.672, 18.279], [9.122, 5.828, 22.674], [3.873, 2.971, 20.664], [0.521, 1.298, 16.638], [3.87, 5.497, 20.86], [2.553, 0.698, 16.272], [5.711, 1.638, 18.886], [5.698, 4.175, 18.947], [10.432, 9.128, 16.81], [9.106, 3.018, 22.628], [7.361, 2.968, 20.667], [2.117, 9.639, 21.136], [9.053, 9.45, 18.975], [0.365, 5.496, 20.859], [3.867, 8.298, 18.462], [9.249, 1.608, 18.479], [0.527, 2.602, 18.42], [9.104, 4.11, 19.07], [9.274, 0.387, 14.71], [5.573, 5.656, 15.199], [2.059, 5.233, 17.021], [0.438, 6.552, 17.343], [0.363, 8.221, 20.659], [7.371, 6.975, 22.251], [9.193, 5.43, 17.575], [7.372, 8.219, 20.662], [0.218, 2.61, 14.198], [7.882, 8.041, 15.493], [2.848, 1.584, 12.598], [7.359, 8.61, 12.558], [8.668, 8.462, 13.878], [0.525, 5.367, 12.518], [5.42, 6.556, 13.582], [7.694, 6.702, 16.89], [2.61, 1.767, 14.648], [7.353, 1.451, 16.843], [5.159, 3.071, 14.549], [3.717, 2.537, 9.953], [1.418, 8.072, 16.021]]}, "structure_after_r2SCAN": {"cell_angstrom": [10.5, 10.5, 28.0], "elements": "O O O O O O Si Si Si O O O Si O Si Si Si Si O O O O O Si O O O Si O O Si O O O Si O O O Si O O Si O O O O O Si Si O Si O O O O O Si O O Si O Si O Si Si Si O O Si O O O O Hf Hf O Hf Hf O O Hf O O O Hf O O O O O O O Hf O Hf O O O O O Hf Hf O O O Hf Hf Hf O Hf O Hf O O O Hf O Hf O O O O O Hf O O O O O Hf O O Hf O Hf O O O Hf O O Hf Hf O Ba Li Li Li O O Li O O O Ba Li Li", "tags": "1100110000001101000110000111010110110110110000010000101110000101010101111222211212222121212221212122212221121111211212122121111222121111111122121111111111111", "positions_angstrom": [[0.022, 3.803, 10.343], [2.258, 7.276, 12.915], [2.245, 6.961, 6.111], [9.739, 0.756, 5.324], [9.773, 1.394, 9.861], [7.798, 10.119, 9.567], [4.377, 3.445, 6.892], [8.325, 4.834, 6.672], [2.793, 5.748, 7.039], [3.972, 4.904, 6.26], [1.731, 2.239, 8.962], [9.006, 8.667, 5.652], [4.639, 8.951, 11.548], [3.348, 9.626, 12.333], [6.05, 4.673, 8.9], [9.274, 10.413, 10.289], [5.438, 9.182, 6.728], [8.047, 7.608, 6.449], [8.058, 1.578, 7.095], [1.242, 1.81, 11.622], [3.953, 7.97, 10.432], [2.16, 9.079, 7.861], [0.265, 2.458, 6.901], [9.608, 6.411, 8.683], [4.755, 3.789, 8.452], [6.914, 3.871, 9.992], [2.436, 9.118, 14.813], [9.644, 9.525, 13.253], [3.973, 8.956, 6.053], [5.658, 4.757, 12.062], [6.451, 1.424, 6.972], [7.013, 2.474, 12.396], [3.488, 5.323, 10.592], [10.213, 9.863, 7.531], [9.892, 4.962, 11.282], [8.48, 4.601, 11.995], [1.187, 9.284, 5.454], [5.656, 6.142, 9.427], [4.069, 4.335, 11.737], [9.506, 5.06, 7.785], [9.52, 6.177, 10.266], [1.858, 5.745, 13.269], [5.422, 9.258, 8.371], [1.712, 4.614, 7.511], [3.032, 2.526, 6.778], [6.487, 8.022, 6.322], [5.645, 2.652, 6.26], [4.111, 6.547, 9.742], [9.346, 2.083, 6.234], [3.34, 6.514, 8.351], [2.411, 8.58, 6.325], [6.914, 4.845, 7.519], [5.67, 8.155, 12.447], [8.411, 7.38, 8.058], [0.067, 9.443, 9.911], [8.965, 10.174, 11.861], [0.598, 2.275, 10.269], [0.404, 7.352, 8.454], [8.251, 6.157, 5.735], [1.647, 2.975, 7.533], [6.047, 0.08, 6.169], [2.188, 8.884, 13.25], [5.942, 1.275, 8.505], [7.045, 3.835, 11.641], [10.173, 9.781, 5.91], [6.191, 10.34, 9.347], [8.738, 3.546, 5.751], [5.354, 10.22, 10.73], [0.667, 8.96, 8.475], [3.99, 2.781, 11.467], [0.729, 9.428, 12.846], [3.14, 4.749, 13.016], [2.337, 8.784, 18.545], [2.438, 4.078, 20.721], [9.436, 4.072, 20.727], [0.687, -0.063, 20.43], [0.692, 6.662, 21.823], [7.68, 7.73, 18.088], [5.878, 6.708, 17.904], [7.69, 5.187, 20.442], [9.449, -0.159, 16.597], [7.69, -0.062, 20.436], [5.941, 5.518, 22.254], [0.671, 2.659, 20.238], [4.188, 1.409, 21.822], [9.325, 6.574, 18.585], [2.437, 0.269, 22.24], [3.321, 6.641, 16.911], [5.935, 2.706, 22.207], [4.345, 9.369, 16.626], [2.447, 7.962, 22.186], [4.206, 7.911, 20.234], [0.683, 1.41, 21.822], [1.594, 5.566, 14.835], [4.196, 6.664, 21.822], [4.245, 3.975, 16.572], [9.442, 7.959, 22.2], [7.638, 9.048, 16.506], [2.442, 5.522, 22.246], [2.43, 2.708, 22.188], [5.942, 9.324, 20.718], [0.485, 7.881, 18.169], [9.438, 0.264, 22.247], [4.191, -0.062, 20.428], [5.946, 7.96, 22.197], [7.77, 2.438, 18.104], [6.077, -0.057, 17.03], [5.941, 4.073, 20.73], [6.022, 9.116, 18.609], [4.338, 2.553, 18.072], [2.436, 3.859, 18.513], [6.217, 5.13, 16.663], [5.933, 0.264, 22.245], [7.862, 3.834, 16.612], [0.589, 3.644, 16.538], [7.686, 1.41, 21.829], [4.695, 1.329, 16.317], [9.437, 9.323, 20.72], [2.665, 1.35, 17.92], [9.445, 5.516, 22.251], [4.196, 2.659, 20.241], [0.793, 0.856, 16.385], [4.194, 5.186, 20.437], [2.813, 0.332, 15.968], [6.01, 1.315, 18.489], [6.019, 3.855, 18.516], [10.586, 8.616, 16.368], [9.429, 2.707, 22.205], [7.684, 2.657, 20.244], [2.44, 9.328, 20.714], [9.363, 9.164, 18.552], [0.688, 5.184, 20.436], [4.187, 7.984, 18.044], [9.534, 1.302, 18.152], [0.82, 2.276, 18.04], [9.448, 3.794, 18.647], [9.474, 0.071, 14.485], [5.842, 5.322, 14.826], [2.405, 4.918, 16.681], [0.848, 6.118, 17.285], [0.686, 7.909, 20.237], [7.694, 6.664, 21.829], [9.532, 5.122, 17.191], [7.696, 7.908, 20.239], [0.301, 2.316, 14.068], [8.265, 7.728, 15.165], [2.881, 1.352, 12.364], [7.466, 8.516, 12.31], [8.848, 8.171, 13.488], [0.52, 5.298, 12.417], [5.664, 6.396, 13.349], [8.018, 6.356, 16.481], [2.758, 1.445, 14.38], [7.674, 1.106, 16.489], [5.265, 2.734, 14.228], [3.848, 2.294, 9.712], [1.64, 7.546, 15.612]]}, "run_times": ["melt and quench of 2 cells with the learned potential PET-MAD, 64 runs (157 atoms): 1,957 to 4,808 s each on 4 vCPUs (AMD EPYC, Intel Xeon).", "r²SCAN relaxation, 126 runs (157 atoms): 85 to 944 s each on 16 vCPUs (AMD EPYC, Intel Xeon).", "HSE06 single point, 4 runs (157 atoms): 383 to 562 s each on 16 vCPUs (AMD EPYC)."]}